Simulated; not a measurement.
{"formula": "CaSiN2", "space_group": "Pbca", "property": "surface energy and band edges", "of": {"face": "(0 1 0)", "terminations": ["N, with CaSiN at 0.47 Å beneath it as cut", "N, with CaSiN at 0.58 Å beneath it as cut"]}, "method": {"name": "r²SCAN on a slab", "program": "dft"}, "notes": ["The slab's two sides differ, so its energy and stress are their means, and any pair of numbers is in the order of the terminations.", "The slab is bare and stoichiometric. A learned potential (PET-OMat) chose its cut and starting positions, from which r²SCAN relaxed it, with its middle held.", "The remaining notes are on the crystal's structure and ground state.", "A real form can lie above another if it is made at high pressure or temperature. DFT can also misrank two forms, as r²SCAN puts rutile above anatase, and hcp Co above bcc.", "The gap in r²SCAN is typically 20 to 30% too narrow, by our tests."], "caution": "Some of these results are doubtful; see the notes after them.", "values": {"mean_surface_energy_J_per_m2": null, "ionisation_energy_eV": null, "electron_affinity_eV": null}, "structure": {"cell": {"a": 5.121, "b": 10.196, "c": 14.788}, "sites": [["Ca", "8c", 0.1521, 0.2257, 0.1875], ["Ca", "8c", 0.241, 0.509, 0.5651], ["Si", "8c", 0.1837, 0.23, 0.4373], ["Si", "8c", 0.2272, 0.5163, 0.812], ["N", "8c", 0.0949, 0.5232, 0.2156], ["N", "8c", 0.1486, 0.7231, 0.0354], ["N", "8c", 0.1953, 0.5732, 0.4091], ["N", "8c", 0.2234, 0.1799, 0.8382]], "relaxed_in": "r²SCAN", "starting_structure": "a measured one from the Crystallography Open Database", "slab": {"atoms": 128, "thickness_A": 20.4, "surface_cell": {"a": 5.12, "b": 14.79, "gamma": 90.0}}}, "ground_state": {"method": "r²SCAN", "program": "dft", "energy_above_hull_meV_per_atom": 14, "magnetic_order": "none"}, "notes_on_the_results": {"notes": ["More than 3.5 Å below the face, neighbouring atoms move 0.5 Å against each other as the slab relaxes, so it may no longer be a piece of this crystal. So its figures are unreliable, and none is given as a value.", "The cut breaks 13.2 Ca–N (2.47 to 2.81 Å) and 5.3 Si–N (1.73 to 1.76 Å) bonds per nm², besides 2.6 Ca–N (3.08 Å) contacts, for the two new faces together.", "The remaining notes are on the crystal's structure and ground state.", "The crystal lies 14 meV per atom above another structure of this formula, one from our own calculations in space group P2_12_12_1."], "on_the_method": {"known_error": "None applies, since it gives no value."}}, "run_times": {"this_property": ["The learned potential PET-OMat, first guess at the structure, which DFT may not use (64 atoms): 13 s on 4 vCPUs (AMD EPYC).", "The learned potential PET-OMat, screening and relaxations of candidate slabs, 4 runs: from 5.1 min (at most 128 atoms, 1 face) to 31 min (at most 200 atoms, 7 faces) on 16 vCPUs (AMD EPYC), summing to 56 min.", "r²SCAN relaxation in a fixed cell, 7 runs (cell with vacuum): from 32 s (64 atoms, 8 k-points, 6 steps) to 6.5 min (192 atoms, 10 k-points, 10 steps) on 16 vCPUs (AMD EPYC), summing to 18 min.", "r²SCAN single point, 15 runs: from 13 s (64 atoms, 6 k-points, cell with vacuum) to 11 min (192 atoms, 44 k-points, cell with vacuum) on 16 vCPUs (AMD EPYC), summing to 32 min.", "r²SCAN single point with band energies, 2 runs (cell with vacuum): 1.8 min (128 atoms, 8 k-points, bands at 18 k-points) and 8.3 min (192 atoms, 12 k-points, bands at 22 k-points) on 16 vCPUs (AMD EPYC).", "r²SCAN single point with band energies (64 atoms, 8 k-points, bands at 1 k-point): 22 s on 4 vCPUs (AMD EPYC).", "HSE06 single point with band energies (64 atoms, 8 k-points, bands at 1 k-point): 35 s on 32 vCPUs (AMD EPYC).", "HSE06 single point (64 atoms, 6 k-points, cell with vacuum): 73 s on 16 vCPUs (AMD EPYC).", "Together these used 32 vCPU-hours.", "These runs were for 4 cuts of its faces together."]}}